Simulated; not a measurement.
{"formula": "RbNaZrS3", "space_group": "C2/c", "property": "refractive index and optical absorption", "method": {"name": "r²SCAN+rVV10 by independent particles, moved to HSE06's gap, without excitons, local fields, phonons or spin–orbit coupling", "program": "dft", "known_error": "In our tests on 54 crystals with direct gaps over 1.2 eV, it missed the refractive index measured below the gap by 3% on average, while Abbe numbers were about a quarter too high, and absorption near the edge was often only half the measured."}, "notes": ["The onsets share the error of HSE06's gap. In our tests on 150 semiconductors to which it gave 1 to 4 eV, HSE06 missed the measured gap by 0.3 eV on average, and was up to about 1 eV too narrow in ionic ones.", "The remaining notes are on the crystal's structure and ground state.", "The gap in r²SCAN+rVV10 is typically 20 to 30% too narrow, by our tests."], "structure": {"cell": {"a": 7.032, "b": 13.678, "c": 6.835, "beta": 101.37}, "sites": [["Rb", "4e", 0, 0.2437, 0.25], ["Na", "4e", 0, 0.9249, 0.25], ["Zr", "4e", 0, 0.5544, 0.25], ["S", "4e", 0, 0.727, 0.25], ["S", "8f", 0.2329, 0.4599, 0.5011]], "relaxed_in": "r²SCAN+rVV10", "starting_structure": "a calculated one, made by putting other elements into a structure from the Materials Project or the Crystallography Open Database and relaxing it with the learned potential PET-OMat"}, "values": {"refractive_index_at_long_wavelengths": 2.15, "electronic_permittivity": 4.63, "refractive_index_at_589_nm": 2.29, "refractive_index_at_589_nm_by_polarisation": {"nearly perpendicular to the bc plane": 2.16, "along b": 2.33, "at 9° from c": 2.37}, "birefringence_at_long_wavelengths": 0.147, "birefringence_at_589_nm": 0.208, "abbe_number": 9.6, "onset_of_direct_absorption_at_1_per_μm_eV": 3.0, "onset_above_band_gap_eV": 0.11, "onset_of_direct_absorption_at_10_per_μm_eV": 3.3, "direct_absorption_at_589_nm_per_μm": 0, "efficiency_of_an_ideal_solar_cell_0.5_μm_thick_by_direct_absorption_percent": 4.4}, "ground_state": {"method": "r²SCAN+rVV10", "program": "dft", "energy_above_hull_meV_per_atom": 34, "magnetic_order": "none"}, "notes_on_the_results": {"notes": ["Every transition is moved up by 0.61 eV, which makes the least direct gap 2.97 eV, as in HSE06. The band gap in HSE06 is 2.89 eV, and without phonons nothing is absorbed between the two.", "The transition across r²SCAN+rVV10's least direct gap, at Γ, is weak: its Kane energy 2|p|²/m is 0.76 eV, as a mean over polarisations. The first transition at that point whose mean Kane energy is 1 eV or more lies 1.65 eV higher.", "Some polarisation reaches 1 per μm at 2.97 eV, and at 3.19 eV all of them do, a spread of 0.22 eV. The first polarisation lies at 42° from c and the last along b, 90° apart.", "Up to 10 eV, the mean ε₂, smoothed by 0.1 eV, has peaks of 3.4 at 3.6 eV, 5.9 at 4.6 eV and 5.4 at 6.3 eV.", "Sunlight (AM1.5G) offers 2.5 mA/cm² above the band gap of 2.89 eV, of which a film 500 nm thick on a mirror, with no reflection at its front, absorbs 1.9 by direct transitions. With only the radiative loss of a perfect absorber with that gap, a film's efficiency would be 4.4%."]}, "run_times": {"this_property": ["HSE06 single point with band energies (12 atoms, 32 k-points, bands at 3 k-points): 13 s on 16 vCPUs (AMD EPYC).", "r²SCAN+rVV10 single point with independent-particle optics (12 atoms, 60 k-points, 116 bands, k·p interpolation between the k-points): 1.8 min on 4 vCPUs (Intel Xeon).", "r²SCAN+rVV10 single point with independent-particle optics (12 atoms, 60 k-points, 1 k-point for the optics, 32 empty bands): 54 s on 4 vCPUs (Intel Xeon).", "Together these used 14 vCPU-minutes."]}}